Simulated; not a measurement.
{"formula": "SbAsO3", "space_group": "P2_1/c", "property": "core-level binding energy in X-ray photoemission", "of": {"line": "As 3d5/2"}, "method": {"name": "HSE06 without the valence electrons' spin–orbit coupling, with a core electron taken out of one atom in a supercell of 80 atoms, and the valence electrons relaxed (ΔSCF)", "program": "dft", "known_error": "In our tests without moments, this calculation in HSE06 put 15 measured lines of elements past Ti too low by 0.4 to 2.8 eV, so only differences between one element's crystals should be set against measurements."}, "notes": ["The hole leaves the supercell charged. The DFT code adds 0.43 eV for its periodic images, with the electrons' permittivity of 4.0 to 4.6 that it gives in r²SCAN.", "Counted from the valence band's top, an energy tells as much of that top as of the atom's charge, and a spectrum that is counted from the Fermi level would lie higher.", "The energies are the calculation's own, with no measured line to set their scale. In the supercell, the DFT code's search for a lower state of the electrons was off. Satellites, vibrations and surfaces are left out.", "The remaining notes are on the crystal's structure and ground state.", "The gap in r²SCAN+rVV10 is typically 20 to 30% too narrow, by our tests."], "values": {"binding_energy_from_the_valence_band_top_eV": 41.31, "counted_from": "the valence band's top"}, "structure": {"cell": {"a": 4.553, "b": 13, "c": 6.735, "beta": 127.26}, "sites": [["Sb", "4e", 0.1846, 0.1444, 0.1772], ["As", "4e", 0.2801, 0.094, 0.7442], ["O", "4e", 0.0162, 0.5935, 0.6658], ["O", "4e", 0.1369, 0.2102, 0.5687], ["O", "4e", 0.3452, 0.6396, 0.4526]], "relaxed_in": "r²SCAN+rVV10", "starting_structure": "a measured one from the Crystallography Open Database"}, "ground_state": {"method": "r²SCAN+rVV10", "program": "dft", "energy_above_hull_meV_per_atom": 0, "magnetic_order": "none"}, "notes_on_the_results": {"notes": ["The same calculation in plain r²SCAN gives 42.59 eV. Part of that difference is the core's own, and alike in all of the element's crystals."]}, "run_times": {"this_property": ["HSE06 single point (20 atoms, 16 k-points): 18 s on 16 vCPUs (AMD EPYC).", "r²SCAN DFPT permittivity and Born charges with their ground state (20 atoms, 30 k-points, further k-points of its own for the field's response): 19 s on 16 vCPUs (AMD EPYC).", "pydefect, image-charge correction: 3 s on 4 vCPUs (AMD EPYC).", "HSE06 ΔSCF core-level binding energy from a ground state and a spin-polarised core-hole run (80 atoms, 4 k-points): 51 min on 32 vCPUs (AMD EPYC).", "r²SCAN+rVV10 single point (20 atoms, 16 k-points): 11 s on 4 vCPUs (AMD EPYC).", "r²SCAN single point (20 atoms, 16 k-points): 4 s on 4 vCPUs (AMD EPYC).", "r²SCAN ΔSCF core-level binding energy from a ground state and a spin-polarised core-hole run (80 atoms, 4 k-points): 1.8 min on 16 vCPUs (AMD EPYC).", "Together these used 28 vCPU-hours."]}}